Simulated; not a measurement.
{"formula": "Y2Ni3Ga5", "space_group": "Ibam", "property": "orbital make-up of the electronic states", "method": {"name": "r²SCAN, with Löwdin's projections of the states", "program": "our DFT code", "known_error": "In our tests on 61 crystals, our DFT code and VASP agreed within 0.05 eV on a centre and 1 point on a share nine times in ten, but another choice of orbitals often changes a share by 10 to 60% of itself, and typically moves a centre by 0.1 eV, or by 0.3 for an early metal's d and 0.7 for a metal's p."}, "notes": ["Our DFT code projects the states on free atoms' orbitals, made orthogonal by Löwdin's method, and our own script averages over energy, so counts and shares are approximate.", "A shell's centre is the mean energy of the middle 80% of its filled states, over all its element's atoms, and its marks are the means around their 10% and 90% points. Its count includes its share of the bonds, so a formally empty shell has one too.", "Energies are from the Fermi level, and states are counted down to −12 eV, or −17 for Y 4d, Ga 4s and Ga 4p. A shell may have gaps between its marks, so its centre is a mean and needn't be a level. Weight in a distant band can pull a mark far out, and the centre too.", "Densities of states are of both spins, and are converged to about 5%, except beside narrow peaks and in dips. Those at the Fermi level are averaged over about 0.1 eV, so beside a steep edge they take in its tail.", "The rest of the states lies in shells that aren't named, such as most elements' outer s, or in no orbital, as between the atoms. Most metals' empty p shells aren't projected on, so their neighbours' counts and shares take in part of that weight.", "The d shell of Y is wide enough to take in part of the neighbours' states, so its weight in the filled states and at the Fermi level can be too high."], "caution": "The crystal's structure or ground state is in some doubt; see the notes after the results.", "structure": {"cell": {"a": 9.767, "b": 12.157, "c": 5.503}, "sites": [["Y", "8j", 0.2251, 0.3595, 0], ["Ni", "4a", 0, 0, 0.25], ["Ni", "8j", 0.0942, 0.6428, 0], ["Ga", "4b", 0.5, 0, 0.25], ["Ga", "8g", 0, 0.2123, 0.25], ["Ga", "8j", 0.1696, 0.0925, 0]], "relaxed_in": "r²SCAN", "starting_structure": "a calculated one from the Alexandria database"}, "values": {"filled_shells": {"Y 4d": {"electrons_per_atom": 2.1, "centre_eV": -2.6, "lower_mark_eV": -6.9, "upper_mark_eV": -0.4}, "Ni 3d": {"electrons_per_atom": 8.8, "centre_eV": -2.07, "lower_mark_eV": -3.2, "upper_mark_eV": -1.1}, "Ga 4s": {"electrons_per_atom": 1.1, "centre_eV": -6.79, "lower_mark_eV": -9.6, "upper_mark_eV": -2.8}, "Ga 4p": {"electrons_per_atom": 2.3, "centre_eV": -3.21, "lower_mark_eV": -7.5, "upper_mark_eV": -0.7}}, "states_at_the_fermi_level_per_eV_per_atom": 0.44, "mean_states_per_eV_per_atom_in_ranges_from_the_fermi_level": {"−1.5 to 0 eV": 0.67, "−0.3 to 0 eV": 0.44, "0 to 0.3 eV": 0.47, "0 to 1.5 eV": 0.36}, "shares_at_the_fermi_level_percent": {"Ni 3d": 34, "Ga 4p": 33, "Y 4d": 25, "Ga 4s": 3, "the rest": 4}, "states_at_the_fermi_level_per_eV_per_atom_of_its_element": {"Y 4d": 0.56, "Ni 3d": 0.5, "Ga 4s": 0.028, "Ga 4p": 0.29}}, "ground_state": {"method": "r²SCAN", "program": "our DFT code", "energy_above_hull_meV_per_atom": 0, "magnetic_order": "antiferromagnetic", "kind_of_order_is_decided_in_this_method": false}, "notes_on_the_results": {"notes": ["Within 1.5 eV of the Fermi level the density of states, per eV and atom and averaged over about 0.1 eV, is highest (1.21) at the lower end of that range. Within 1.5 eV of the Fermi level it is lowest (0.26) at +1.00 eV.", "The remaining notes are on the crystal's structure and ground state.", "The magnetic order is undecided, since the lowest states are too close to rank with confidence. DFT often gives a metal weak moments that the real one lacks, so this one's may not be real."]}, "run_times": {"this_property": ["Our DFT code, r²SCAN single point with density of states (40 atoms, 84 k-points, 504-point k-mesh for the density of states, spin-polarised): 21 min on 16 vCPUs (Intel Xeon)."]}}